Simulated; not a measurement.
{"formula": "Sc3Sn", "space_group": "I4/mmm", "property": "orbital make-up of the electronic states", "method": {"name": "r²SCAN, with Löwdin's projections of the states", "program": "our DFT code", "known_error": "In our tests on 61 crystals, our DFT code and VASP agreed within 0.05 eV on a centre and 1 point on a share nine times in ten, but another choice of orbitals often changes a share by 10 to 60% of itself, and typically moves a centre by 0.1 eV, or by 0.3 for an early metal's d and 0.7 for a metal's p."}, "notes": ["Our DFT code projects the states on free atoms' orbitals, made orthogonal by Löwdin's method, and our own script averages over energy, so counts and shares are approximate.", "A shell's centre is the mean energy of the middle 80% of its filled states, over all its element's atoms, and its marks are the means around their 10% and 90% points. Its count includes its share of the bonds, so a formally empty shell has one too.", "Energies are from the Fermi level, and states are counted down to −17 eV. A shell may have gaps between its marks, so its centre is a mean and needn't be a level. Weight in a distant band can pull a mark far out, and the centre too.", "Densities of states are of both spins, and are converged to about 5%, except beside narrow peaks and in dips. Those at the Fermi level are averaged over about 0.1 eV, so beside a steep edge they take in its tail.", "The rest of the states lies in shells that aren't named, such as most elements' outer s, or in no orbital, as between the atoms. Most metals' empty p shells aren't projected on, so their neighbours' counts and shares take in part of that weight.", "The d shell of Sc is wide enough to take in part of the neighbours' states, so its weight in the filled states and at the Fermi level can be too high.", "These states are calculated without spin–orbit coupling, which would split Sn 5p."], "caution": "The crystal's structure or ground state is in some doubt; see the notes after the results.", "structure": {"cell": {"a": 4.331, "c": 9.803}, "sites": [["Sc", "2a", 0, 0, 0], ["Sc", "4d", 0, 0.5, 0.25], ["Sn", "2b", 0, 0, 0.5]], "relaxed_in": "r²SCAN", "starting_structure": "a calculated one from the Alexandria database"}, "values": {"filled_shells": {"Sc 3d": {"electrons_per_atom": 1.9, "centre_eV": -1.11, "lower_mark_eV": -3.5, "upper_mark_eV": -0.2}, "Sn 5s": {"electrons_per_atom": 1.4, "centre_eV": -7.77, "lower_mark_eV": -8.4, "upper_mark_eV": -5.7}, "Sn 5p": {"electrons_per_atom": 3.4, "centre_eV": -2.54, "lower_mark_eV": -4.0, "upper_mark_eV": -1.0}}, "states_at_the_fermi_level_per_eV_per_atom": 0.95, "mean_states_per_eV_per_atom_in_ranges_from_the_fermi_level": {"−1.5 to 0 eV": 0.92, "−0.3 to 0 eV": 1.02, "0 to 0.3 eV": 0.85, "0 to 1.5 eV": 1.12}, "shares_at_the_fermi_level_percent": {"Sc 3d": 88, "Sn 5p": 4, "the rest": 8}, "states_at_the_fermi_level_per_eV_per_atom_of_its_element": {"Sc 3d": 1.11, "Sn 5s": 0.009, "Sn 5p": 0.14}}, "ground_state": {"method": "r²SCAN", "program": "our DFT code", "energy_above_hull_meV_per_atom": 55, "magnetic_order": "ferromagnetic", "kind_of_order_is_decided_in_this_method": false}, "notes_on_the_results": {"notes": ["Within 1.5 eV of the Fermi level the density of states, per eV and atom and averaged over about 0.1 eV, is highest (1.50) at +1.20 eV. Within 1.5 eV of the Fermi level it is lowest (0.58) at the lower end of that range.", "The remaining notes are on the crystal's structure and ground state.", "The crystal lies 55 meV per atom above another structure of this formula, one from the Materials Project in space group P6_3/mmc.", "The magnetic order is undecided, since the lowest states are too close to rank with confidence. DFT often gives a metal weak moments that the real one lacks, so this one's may not be real."]}, "run_times": {"this_property": ["Our DFT code, r²SCAN single point with density of states (4 atoms, 9×9×9 k-mesh, 17×17×17 k-mesh for the density of states, spin-polarised): 14 s on 16 vCPUs (Intel Xeon)."]}}